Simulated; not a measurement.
{"material": "amorphous Ga₀.₆Ti₀.₄O₁.₇ on 4H-SiC", "family": "amorphous insulators on GaN and silicon carbide", "design": {"channel": "4H-SiC", "host": "Ga", "guest": "Ti", "share": 0.4, "nitrogen": 0}, "what": "one periodic stack of amorphous Ga₀.₆Ti₀.₄O₁.₇ and 4H-SiC(0001), with two interfaces", "formula": "Ga24Ti16C120H24O80Si120", "method": "Quenched from the melt with the learned potential PET-MAD, and partly relaxed in r²SCAN with the channel's inner planes held. The barriers use this stack's line-up, HSE06 edges for the channel, and dielectric-dependent PBE0 edges for the vibrating glass. The channel is two mirrored halves, whose backs are capped with hydrogen and face each other across a gap.", "check_against_measurements": {"summary": "Barriers for holes were compared with 18 photoemission values from three groups, mostly of simple oxides on GaN. A change of insulator within one group's values was 0.63 eV off, against 1.03 eV for predicting no change, but among the metal oxides alone it was hardly better than predicting no change. Barriers for electrons failed the same check (1.6 eV off, no better than no change), and oxynitrides, the interface's own dipole and the other properties are unchecked.", "properties": {"barrier for holes": {"bar": "missed, with an error in a change of 0.63 eV, where 0.5 was allowed and predicting no change gives 1.03", "least_change_taken_as_resolved": "0.65 eV"}}, "failed": {"barrier for electrons": "an error in a change of 1.63 eV, against a bar of 0.50 and 1.60 for predicting no change"}}, "known_limit": "Against 12 measured cases on GaN and SiC, ten of this method's conduction edges were within about 0.8 eV, as often high as low. MgO's was about 3 eV too low, and that of an oxide of Al and Ti 1.5 eV too high. So a change in the barrier for electrons between insulators was no better than predicting none.", "caveats": ["By our own rule, a cell is partly crystallised if its cations' strongest Bragg peak is over half a perfect crystal's. Glassy ones have 0.15 to 0.4 of it, and some lie between.", "The hybrid's gaps of these glasses can miss those of real films by about 2 eV either way. Silica's is 9.9 eV against a measured 8.9 (Afanas'ev and Stesmans, 2000), and MgO's barriers on GaN are 2.3 eV for holes and 0.1 for electrons, against a measured 1.2 and 2.8 (Supardan and colleagues, 2019)."], "quench_ps": 14.7, "partly_crystallised": false, "strongest_bragg_peak_of_the_cations": 0.289, "barriers_ev": {"electrons": -0.126, "holes": 2.554}, "r2scan_gap_at_one_k_point_ev": 1.731, "largest_force_left_ev_angstrom": 0.081, "structure_from_learned_potential": {"lattice_angstrom": [[9.228, 5.328, 0.0], [-9.228, 5.328, 0.0], [0.0, 0.0, 45.099]], "sites_fractional": [["Si", 0.9998, 0.505, 0.6092], ["Si", 0.1618, 0.8329, 0.6081], ["Si", 0.9983, 0.0026, 0.6084], ["Si", 0.1632, 0.3325, 0.6075], ["Si", 0.3285, 0.6649, 0.6068], ["Si", 0.3303, 0.1651, 0.6073], ["Si", 0.4952, 0.4981, 0.6065], ["Si", 0.6578, 0.8336, 0.608], ["Si", 0.4946, 0.9991, 0.6071], ["Si", 0.6616, 0.331, 0.6079], ["Si", 0.8289, 0.667, 0.6082], ["Si", 0.8276, 0.1679, 0.6077], ["C", 0.1642, 0.6683, 0.5935], ["C", 0.3287, 0.9991, 0.5936], ["C", 0.1653, 0.1675, 0.5935], ["C", 0.3292, 0.4991, 0.5932], ["C", 0.4937, 0.8329, 0.593], ["C", 0.4969, 0.3321, 0.5934], ["C", 0.6626, 0.6676, 0.5943], ["C", 0.8289, 0.0, 0.5948], ["C", 0.6615, 0.1656, 0.5932], ["C", 0.8296, 0.4994, 0.5947], ["C", 0.9957, 0.8334, 0.5943], ["C", 0.9968, 0.3347, 0.5946], ["Si", 0.1662, 0.667, 0.552], ["Si", 0.3324, 0.9996, 0.5519], ["Si", 0.1665, 0.1668, 0.5519], ["Si", 0.3324, 0.4997, 0.5516], ["Si", 0.4989, 0.8334, 0.5516], ["Si", 0.4995, 0.3329, 0.5517], ["Si", 0.6662, 0.6671, 0.5522], ["Si", 0.8325, 1.0, 0.5525], ["Si", 0.6658, 0.1665, 0.5517], ["Si", 0.8328, 0.4998, 0.5525], ["Si", 0.9992, 0.8332, 0.5523], ["Si", 0.9994, 0.3337, 0.5524], ["C", 0.1667, 0.5, 0.538], ["C", 0.3333, 0.8333, 0.538], ["C", 0.1667, 1.0, 0.538], ["C", 0.3333, 0.3333, 0.538], ["C", 0.5, 0.6667, 0.538], ["C", 0.5, 0.1667, 0.538], ["C", 0.6667, 0.5, 0.538], ["C", 0.8333, 0.8333, 0.538], ["C", 0.6667, 1.0, 0.538], ["C", 0.8333, 0.3333, 0.538], ["C", 0.0, 0.6667, 0.538], ["C", 0.0, 0.1667, 0.538], ["Si", 0.1667, 0.5, 0.496], ["Si", 0.3333, 0.8333, 0.496], ["Si", 0.1667, 1.0, 0.496], ["Si", 0.3333, 0.3333, 0.496], ["Si", 0.5, 0.6667, 0.496], ["Si", 0.5, 0.1667, 0.496], ["Si", 0.6667, 0.5, 0.496], ["Si", 0.8333, 0.8333, 0.496], ["Si", 0.6667, 1.0, 0.496], ["Si", 0.8333, 0.3333, 0.496], ["Si", 0.0, 0.6667, 0.496], ["Si", 0.0, 0.1667, 0.496], ["C", 0.1667, 0.6667, 0.482], ["C", 0.3333, 0.0, 0.482], ["C", 0.1667, 0.1667, 0.482], ["C", 0.3333, 0.5, 0.482], ["C", 0.5, 0.8333, 0.482], ["C", 0.5, 0.3333, 0.482], ["C", 0.6667, 0.6667, 0.482], ["C", 0.8333, 0.0, 0.482], ["C", 0.6667, 0.1667, 0.482], ["C", 0.8333, 0.5, 0.482], ["C", 0.0, 0.8333, 0.482], ["C", 0.0, 0.3333, 0.482], ["Si", 0.1667, 0.6667, 0.4401], ["Si", 0.3333, 0.0, 0.4401], ["Si", 0.1667, 0.1667, 0.4401], ["Si", 0.3333, 0.5, 0.4401], ["Si", 0.5, 0.8333, 0.4401], ["Si", 0.5, 0.3333, 0.4401], ["Si", 0.6667, 0.6667, 0.4401], ["Si", 0.8333, 0.0, 0.4401], ["Si", 0.6667, 0.1667, 0.4401], ["Si", 0.8333, 0.5, 0.4401], ["Si", 0.0, 0.8333, 0.4401], ["Si", 0.0, 0.3333, 0.4401], ["C", 1.0, 0.5, 0.4263], ["C", 0.1667, 0.8333, 0.4263], ["C", 0.0, 0.0, 0.4263], ["C", 0.1667, 0.3333, 0.4263], ["C", 0.3333, 0.6667, 0.4263], ["C", 0.3333, 0.1667, 0.4263], ["C", 0.5, 0.5, 0.4263], ["C", 0.6667, 0.8333, 0.4263], ["C", 0.5, 1.0, 0.4263], ["C", 0.6667, 0.3333, 0.4263], ["C", 0.8333, 0.6667, 0.4263], ["C", 0.8333, 0.1667, 0.4263], ["Si", 1.0, 0.5, 0.3843], ["Si", 0.1667, 0.8333, 0.3843], ["Si", 0.0, 0.0, 0.3843], ["Si", 0.1667, 0.3333, 0.3843], ["Si", 0.3333, 0.6667, 0.3843], ["Si", 0.3333, 0.1667, 0.3843], ["Si", 0.5, 0.5, 0.3843], ["Si", 0.6667, 0.8333, 0.3843], ["Si", 0.5, 1.0, 0.3843], ["Si", 0.6667, 0.3333, 0.3843], ["Si", 0.8333, 0.6667, 0.3843], ["Si", 0.8333, 0.1667, 0.3843], ["C", 0.1667, 0.6667, 0.3703], ["C", 0.3333, 0.0, 0.3703], ["C", 0.1667, 0.1667, 0.3703], ["C", 0.3333, 0.5, 0.3703], ["C", 0.5, 0.8333, 0.3703], ["C", 0.5, 0.3333, 0.3703], ["C", 0.6667, 0.6667, 0.3703], ["C", 0.8333, 0.0, 0.3703], ["C", 0.6667, 0.1667, 0.3703], ["C", 0.8333, 0.5, 0.3703], ["C", 0.0, 0.8333, 0.3703], ["C", 0.0, 0.3333, 0.3703], ["H", 0.1667, 0.6667, 0.3466], ["H", 0.3333, 0.0, 0.3466], ["H", 0.1667, 0.1667, 0.3466], ["H", 0.3333, 0.5, 0.3466], ["H", 0.5, 0.8333, 0.3466], ["H", 0.5, 0.3333, 0.3466], ["H", 0.6667, 0.6667, 0.3466], ["H", 0.8333, 0.0, 0.3466], ["H", 0.6667, 0.1667, 0.3466], ["H", 0.8333, 0.5, 0.3466], ["H", 0.0, 0.8333, 0.3466], ["H", 0.0, 0.3333, 0.3466], ["Si", 0.0024, 0.4998, 0.0004], ["Si", 0.1678, 0.8345, 0.9999], ["Si", 0.0005, 0.0026, 0.9986], ["Si", 0.1695, 0.3338, 0.001], ["Si", 0.3338, 0.6696, 0.9993], ["Si", 0.3344, 0.1686, 0.9999], ["Si", 0.5001, 0.5001, 0.9994], ["Si", 0.6674, 0.8359, 0.9989], ["Si", 0.5021, 0.0017, 0.0005], ["Si", 0.6679, 0.3335, 0.0003], ["Si", 0.8346, 0.664, 0.9994], ["Si", 0.8395, 0.17, 0.0006], ["C", 0.1679, 0.6681, 0.0143], ["C", 0.3351, 0.0024, 0.0135], ["C", 0.1678, 0.1659, 0.0141], ["C", 0.3357, 0.5023, 0.0133], ["C", 0.5012, 0.8351, 0.0141], ["C", 0.5011, 0.3347, 0.014], ["C", 0.6677, 0.6669, 0.0124], ["C", 0.8343, 0.0003, 0.0137], ["C", 0.6697, 0.1682, 0.0135], ["C", 0.8337, 0.4989, 0.0143], ["C", 0.9989, 0.8342, 0.0129], ["C", 0.0041, 0.3353, 0.0147], ["Si", 0.167, 0.6669, 0.0557], ["Si", 0.3335, 0.0003, 0.0556], ["Si", 0.1666, 0.166, 0.0558], ["Si", 0.3339, 0.5006, 0.0556], ["Si", 0.5001, 0.8337, 0.0557], ["Si", 0.5001, 0.3338, 0.0558], ["Si", 0.6668, 0.6666, 0.0552], ["Si", 0.8335, 0.9998, 0.0555], ["Si", 0.6673, 0.167, 0.0557], ["Si", 0.8333, 0.4999, 0.0558], ["Si", 0.9994, 0.8335, 0.0552], ["Si", 0.0008, 0.3338, 0.0561], ["C", 0.1667, 0.5, 0.0697], ["C", 0.3333, 0.8333, 0.0697], ["C", 0.1667, 1.0, 0.0697], ["C", 0.3333, 0.3333, 0.0697], ["C", 0.5, 0.6667, 0.0697], ["C", 0.5, 0.1667, 0.0697], ["C", 0.6667, 0.5, 0.0697], ["C", 0.8333, 0.8333, 0.0697], ["C", 0.6667, 1.0, 0.0697], ["C", 0.8333, 0.3333, 0.0697], ["C", 0.0, 0.6667, 0.0697], ["C", 0.0, 0.1667, 0.0697], ["Si", 0.1667, 0.5, 0.1117], ["Si", 0.3333, 0.8333, 0.1117], ["Si", 0.1667, 1.0, 0.1117], ["Si", 0.3333, 0.3333, 0.1117], ["Si", 0.5, 0.6667, 0.1117], ["Si", 0.5, 0.1667, 0.1117], ["Si", 0.6667, 0.5, 0.1117], ["Si", 0.8333, 0.8333, 0.1117], ["Si", 0.6667, 1.0, 0.1117], ["Si", 0.8333, 0.3333, 0.1117], ["Si", 0.0, 0.6667, 0.1117], ["Si", 0.0, 0.1667, 0.1117], ["C", 0.1667, 0.6667, 0.1256], ["C", 0.3333, 0.0, 0.1256], ["C", 0.1667, 0.1667, 0.1256], ["C", 0.3333, 0.5, 0.1256], ["C", 0.5, 0.8333, 0.1256], ["C", 0.5, 0.3333, 0.1256], ["C", 0.6667, 0.6667, 0.1256], ["C", 0.8333, 0.0, 0.1256], ["C", 0.6667, 0.1667, 0.1256], ["C", 0.8333, 0.5, 0.1256], ["C", 0.0, 0.8333, 0.1256], ["C", 0.0, 0.3333, 0.1256], ["Si", 0.1667, 0.6667, 0.1675], ["Si", 0.3333, 0.0, 0.1675], ["Si", 0.1667, 0.1667, 0.1675], ["Si", 0.3333, 0.5, 0.1675], ["Si", 0.5, 0.8333, 0.1675], ["Si", 0.5, 0.3333, 0.1675], ["Si", 0.6667, 0.6667, 0.1675], ["Si", 0.8333, 0.0, 0.1675], ["Si", 0.6667, 0.1667, 0.1675], ["Si", 0.8333, 0.5, 0.1675], ["Si", 0.0, 0.8333, 0.1675], ["Si", 0.0, 0.3333, 0.1675], ["C", 1.0, 0.5, 0.1813], ["C", 0.1667, 0.8333, 0.1813], ["C", 0.0, 0.0, 0.1813], ["C", 0.1667, 0.3333, 0.1813], ["C", 0.3333, 0.6667, 0.1813], ["C", 0.3333, 0.1667, 0.1813], ["C", 0.5, 0.5, 0.1813], ["C", 0.6667, 0.8333, 0.1813], ["C", 0.5, 1.0, 0.1813], ["C", 0.6667, 0.3333, 0.1813], ["C", 0.8333, 0.6667, 0.1813], ["C", 0.8333, 0.1667, 0.1813], ["Si", 1.0, 0.5, 0.2233], ["Si", 0.1667, 0.8333, 0.2233], ["Si", 0.0, 0.0, 0.2233], ["Si", 0.1667, 0.3333, 0.2233], ["Si", 0.3333, 0.6667, 0.2233], ["Si", 0.3333, 0.1667, 0.2233], ["Si", 0.5, 0.5, 0.2233], ["Si", 0.6667, 0.8333, 0.2233], ["Si", 0.5, 1.0, 0.2233], ["Si", 0.6667, 0.3333, 0.2233], ["Si", 0.8333, 0.6667, 0.2233], ["Si", 0.8333, 0.1667, 0.2233], ["C", 0.1667, 0.6667, 0.2373], ["C", 0.3333, 0.0, 0.2373], ["C", 0.1667, 0.1667, 0.2373], ["C", 0.3333, 0.5, 0.2373], ["C", 0.5, 0.8333, 0.2373], ["C", 0.5, 0.3333, 0.2373], ["C", 0.6667, 0.6667, 0.2373], ["C", 0.8333, 0.0, 0.2373], ["C", 0.6667, 0.1667, 0.2373], ["C", 0.8333, 0.5, 0.2373], ["C", 0.0, 0.8333, 0.2373], ["C", 0.0, 0.3333, 0.2373], ["H", 0.1667, 0.6667, 0.261], ["H", 0.3333, 0.0, 0.261], ["H", 0.1667, 0.1667, 0.261], ["H", 0.3333, 0.5, 0.261], ["H", 0.5, 0.8333, 0.261], ["H", 0.5, 0.3333, 0.261], ["H", 0.6667, 0.6667, 0.261], ["H", 0.8333, 0.0, 0.261], ["H", 0.6667, 0.1667, 0.261], ["H", 0.8333, 0.5, 0.261], ["H", 0.0, 0.8333, 0.261], ["H", 0.0, 0.3333, 0.261], ["O", 0.8089, 0.1787, 0.6437], ["O", 0.6361, 0.492, 0.6913], ["O", 0.8933, 0.7763, 0.7992], ["Ga", 0.473, 0.674, 0.7316], ["O", 0.3999, 0.7411, 0.7611], ["O", 0.9874, 0.684, 0.8521], ["Ti", 0.4977, 0.8427, 0.6702], ["Ga", 0.5883, 0.3062, 0.8799], ["O", 0.4536, 0.4997, 0.7416], ["Ga", 0.6113, 0.495, 0.7596], ["Ti", 0.4864, 0.3481, 0.6707], ["O", 0.8341, 0.6428, 0.9626], ["Ga", 0.4049, 0.6953, 0.8775], ["Ga", 0.5284, 0.201, 0.7315], ["O", 0.3427, 0.681, 0.9634], ["O", 0.6431, 0.8434, 0.7395], ["O", 0.1839, 0.2861, 0.9125], ["Ga", 0.1745, 0.3734, 0.878], ["Ti", 0.0767, 0.537, 0.7805], ["Ti", 0.0787, 0.1734, 0.829], ["O", 0.3089, 0.8278, 0.6865], ["O", 0.9938, 0.2529, 0.8588], ["O", 0.529, 0.8861, 0.8049], ["Ga", 0.0319, 0.667, 0.9463], ["O", 0.0471, 0.0052, 0.8409], ["Ga", 0.6397, 0.6187, 0.8802], ["O", 0.7601, 0.7754, 0.8599], ["O", 0.9554, 0.6318, 0.6979], ["O", 0.6254, 0.8323, 0.6434], ["O", 0.7957, 0.3704, 0.8751], ["O", 0.9342, 0.9459, 0.7403], ["Ti", 0.9985, 0.1713, 0.9412], ["O", 0.5012, 0.1815, 0.6907], ["Ga", 0.0047, 0.3273, 0.7086], ["O", 0.6254, 0.1587, 0.9075], ["O", 0.8232, 0.6684, 0.6445], ["O", 0.5026, 0.3264, 0.9173], ["O", 0.1631, 0.8362, 0.6445], ["O", 0.2031, 0.5589, 0.8726], ["O", 0.2225, 0.2019, 0.797], ["O", 0.0543, 0.6556, 0.9077], ["O", 0.4889, 0.9975, 0.644], ["O", 0.7728, 0.6512, 0.7435], ["O", 0.6554, 0.3275, 0.9633], ["O", 0.4634, 0.5773, 0.8935], ["Ti", 0.9419, 0.7838, 0.7627], ["Ti", 0.2957, 0.3617, 0.7674], ["Ga", 0.8725, 0.4895, 0.7292], ["O", 0.8215, 0.3182, 0.6977], ["O", 0.2611, 0.3268, 0.8471], ["O", 0.7904, 0.8252, 0.6918], ["Ti", 0.3788, 0.6989, 0.8023], ["O", 0.8669, 0.1844, 0.9649], ["Ga", 0.1298, 0.1624, 0.6694], ["O", 0.3451, 0.18, 0.963], ["O", 0.0115, 0.5255, 0.6444], ["O", 0.9483, 0.1539, 0.7997], ["O", 0.9744, 0.3894, 0.7462], ["O", 0.3761, 0.0242, 0.8067], ["O", 0.3213, 0.337, 0.6862], ["O", 0.4825, 0.4812, 0.6426], ["Ga", 0.1298, 0.0731, 0.731], ["Ga", 0.1647, 0.6934, 0.8522], ["O", 0.1684, 0.3324, 0.6441], ["O", 0.3278, 0.6569, 0.6435], ["Ti", 0.4584, 0.9983, 0.8886], ["O", 0.0013, 0.0238, 0.9622], ["O", 0.4886, 0.8461, 0.9064], ["O", 0.4996, 0.4886, 0.9617], ["O", 0.7795, 0.1004, 0.7471], ["Ga", 0.3031, 0.4976, 0.6702], ["O", 0.6722, 0.1441, 0.7934], ["Ti", 0.8089, 0.1913, 0.8796], ["O", 0.3476, 0.016, 0.9137], ["Ti", 0.8563, 0.227, 0.7797], ["O", 0.1962, 0.6771, 0.8107], ["O", 0.1757, 0.3242, 0.9647], ["O", 0.7481, 0.5737, 0.9063], ["Ti", 0.8061, 0.9695, 0.7158], ["O", 0.1812, 0.0441, 0.6938], ["O", 0.6762, 0.0575, 0.8564], ["Ga", 0.3003, 0.9902, 0.6707], ["O", 0.6589, 0.8385, 0.963], ["O", 0.5051, 0.0051, 0.9635], ["O", 0.4828, 0.0233, 0.7453], ["O", 0.4378, 0.6239, 0.8323], ["O", 0.6434, 0.3146, 0.6444], ["Ti", 0.5845, 0.9606, 0.7641], ["O", 0.2357, 0.4853, 0.7822], ["Ga", 0.4943, 0.156, 0.94], ["Ti", 0.2941, 0.0847, 0.7825], ["O", 0.3575, 0.8329, 0.8586], ["O", 0.1497, 0.9458, 0.7593], ["O", 0.9361, 0.4108, 0.8013], ["O", 0.1594, 0.2554, 0.7408], ["O", 0.5845, 0.451, 0.8561], ["Ga", 0.1271, 0.6565, 0.6734], ["O", 0.6833, 0.3745, 0.7456], ["O", 0.4491, 0.6693, 0.6918], ["O", 0.6437, 0.0034, 0.6902], ["O", 0.1616, 0.8325, 0.9642], ["O", 0.0012, 0.6361, 0.7589], ["Ga", 0.3362, 0.3299, 0.9392], ["O", 0.3863, 0.2187, 0.7519], ["O", 0.881, 0.128, 0.9092], ["O", 0.01, 0.0188, 0.6437], ["O", 0.3336, 0.1597, 0.6443], ["O", 0.0027, 0.5019, 0.9647], ["O", 0.4922, 0.4377, 0.7932], ["Ga", 0.4445, 0.4494, 0.8321], ["Ti", 0.6904, 0.1889, 0.6713], ["Ga", 0.5445, 0.054, 0.8266], ["O", 0.483, 0.1386, 0.8575], ["Ga", 0.6633, 0.4889, 0.9426], ["O", 0.9786, 0.1509, 0.6964], ["Ti", 0.8022, 0.6636, 0.6841], ["Ga", 0.5008, 0.8336, 0.9461], ["O", 0.152, 0.4996, 0.693], ["Ga", 0.9163, 0.8099, 0.8396], ["Ga", 0.8959, 0.5635, 0.8857]]}, "structure_after_r2scan": {"lattice_angstrom": [[9.228, 5.328, 0.0], [-9.228, 5.328, 0.0], [0.0, 0.0, 45.099]], "sites_fractional": [["Si", 0.0014, 0.5024, 0.6089], ["Si", 0.1633, 0.8304, 0.6076], ["Si", 0.0002, 0.0004, 0.6083], ["Si", 0.165, 0.3301, 0.6074], ["Si", 0.3299, 0.6632, 0.6067], ["Si", 0.3319, 0.1637, 0.6069], ["Si", 0.4968, 0.4969, 0.6067], ["Si", 0.6604, 0.8324, 0.6078], ["Si", 0.4961, 0.9976, 0.6069], ["Si", 0.6639, 0.3298, 0.6075], ["Si", 0.8312, 0.6653, 0.6076], ["Si", 0.8297, 0.1658, 0.6072], ["C", 0.1656, 0.6662, 0.5933], ["C", 0.3303, 0.9976, 0.5935], ["C", 0.1665, 0.1657, 0.5934], ["C", 0.3308, 0.4977, 0.5934], ["C", 0.4955, 0.8315, 0.5931], ["C", 0.4986, 0.3314, 0.5935], ["C", 0.6641, 0.666, 0.5944], ["C", 0.831, 0.9984, 0.5947], ["C", 0.6631, 0.1642, 0.5932], ["C", 0.8315, 0.4978, 0.5946], ["C", 0.9974, 0.8319, 0.5941], ["C", 0.9987, 0.3328, 0.5946], ["Si", 0.1664, 0.6666, 0.5518], ["Si", 0.3326, 0.9993, 0.5517], ["Si", 0.1667, 0.1665, 0.5518], ["Si", 0.3326, 0.4994, 0.5516], ["Si", 0.499, 0.8331, 0.5516], ["Si", 0.4997, 0.3329, 0.5517], ["Si", 0.6663, 0.6668, 0.5521], ["Si", 0.8329, 0.9995, 0.5523], ["Si", 0.6659, 0.1661, 0.5516], ["Si", 0.8331, 0.4995, 0.5523], ["Si", 0.9995, 0.833, 0.5521], ["Si", 0.9998, 0.3334, 0.5523], ["C", 0.1667, 0.5, 0.538], ["C", 0.3333, 0.8333, 0.538], ["C", 0.1667, 1.0, 0.538], ["C", 0.3333, 0.3333, 0.538], ["C", 0.5, 0.6667, 0.538], ["C", 0.5, 0.1667, 0.538], ["C", 0.6667, 0.5, 0.538], ["C", 0.8333, 0.8333, 0.538], ["C", 0.6667, 1.0, 0.538], ["C", 0.8333, 0.3333, 0.538], ["C", 0.0, 0.6667, 0.538], ["C", 0.0, 0.1667, 0.538], ["Si", 0.1667, 0.5, 0.496], ["Si", 0.3333, 0.8333, 0.496], ["Si", 0.1667, 1.0, 0.496], ["Si", 0.3333, 0.3333, 0.496], ["Si", 0.5, 0.6667, 0.496], ["Si", 0.5, 0.1667, 0.496], ["Si", 0.6667, 0.5, 0.496], ["Si", 0.8333, 0.8333, 0.496], ["Si", 0.6667, 1.0, 0.496], ["Si", 0.8333, 0.3333, 0.496], ["Si", 0.0, 0.6667, 0.496], ["Si", 0.0, 0.1667, 0.496], ["C", 0.1667, 0.6667, 0.482], ["C", 0.3333, 0.0, 0.482], ["C", 0.1667, 0.1667, 0.482], ["C", 0.3333, 0.5, 0.482], ["C", 0.5, 0.8333, 0.482], ["C", 0.5, 0.3333, 0.482], ["C", 0.6667, 0.6667, 0.482], ["C", 0.8333, 0.0, 0.482], ["C", 0.6667, 0.1667, 0.482], ["C", 0.8333, 0.5, 0.482], ["C", 0.0, 0.8333, 0.482], ["C", 0.0, 0.3333, 0.482], ["Si", 0.1667, 0.6667, 0.4401], ["Si", 0.3333, 0.0, 0.4401], ["Si", 0.1667, 0.1667, 0.4401], ["Si", 0.3333, 0.5, 0.4401], ["Si", 0.5, 0.8333, 0.4401], ["Si", 0.5, 0.3333, 0.4401], ["Si", 0.6667, 0.6667, 0.4401], ["Si", 0.8333, 0.0, 0.4401], ["Si", 0.6667, 0.1667, 0.4401], ["Si", 0.8333, 0.5, 0.4401], ["Si", 0.0, 0.8333, 0.4401], ["Si", 0.0, 0.3333, 0.4401], ["C", 1.0, 0.5, 0.4263], ["C", 0.1667, 0.8333, 0.4263], ["C", 0.0, 0.0, 0.4263], ["C", 0.1667, 0.3333, 0.4263], ["C", 0.3333, 0.6667, 0.4263], ["C", 0.3333, 0.1667, 0.4263], ["C", 0.5, 0.5, 0.4263], ["C", 0.6667, 0.8333, 0.4263], ["C", 0.5, 1.0, 0.4263], ["C", 0.6667, 0.3333, 0.4263], ["C", 0.8333, 0.6667, 0.4263], ["C", 0.8333, 0.1667, 0.4263], ["Si", 1.0, 0.5, 0.3843], ["Si", 0.1667, 0.8333, 0.3843], ["Si", 0.0, 0.0, 0.3843], ["Si", 0.1667, 0.3333, 0.3843], ["Si", 0.3333, 0.6667, 0.3843], ["Si", 0.3333, 0.1667, 0.3843], ["Si", 0.5, 0.5, 0.3843], ["Si", 0.6667, 0.8333, 0.3843], ["Si", 0.5, 1.0, 0.3843], ["Si", 0.6667, 0.3333, 0.3843], ["Si", 0.8333, 0.6667, 0.3843], ["Si", 0.8333, 0.1667, 0.3843], ["C", 0.1667, 0.6667, 0.3703], ["C", 0.3333, 0.0, 0.3703], ["C", 0.1667, 0.1667, 0.3703], ["C", 0.3333, 0.5, 0.3703], ["C", 0.5, 0.8333, 0.3703], ["C", 0.5, 0.3333, 0.3703], ["C", 0.6667, 0.6667, 0.3703], ["C", 0.8333, 0.0, 0.3703], ["C", 0.6667, 0.1667, 0.3703], ["C", 0.8333, 0.5, 0.3703], ["C", 0.0, 0.8333, 0.3703], ["C", 0.0, 0.3333, 0.3703], ["H", 0.1667, 0.6667, 0.3466], ["H", 0.3333, 0.0, 0.3466], ["H", 0.1667, 0.1667, 0.3466], ["H", 0.3333, 0.5, 0.3466], ["H", 0.5, 0.8333, 0.3466], ["H", 0.5, 0.3333, 0.3466], ["H", 0.6667, 0.6667, 0.3466], ["H", 0.8333, 0.0, 0.3466], ["H", 0.6667, 0.1667, 0.3466], ["H", 0.8333, 0.5, 0.3466], ["H", 0.0, 0.8333, 0.3466], ["H", 0.0, 0.3333, 0.3466], ["Si", 0.0024, 0.4995, 0.0006], ["Si", 0.1683, 0.8344, 0.0001], ["Si", 0.0013, 0.0025, 0.9992], ["Si", 0.1701, 0.334, 0.001], ["Si", 0.3338, 0.6688, 0.9997], ["Si", 0.3351, 0.1685, 0.0004], ["Si", 0.5017, 0.5005, 0.9996], ["Si", 0.6689, 0.8361, 0.9996], ["Si", 0.502, 0.0024, 0.0012], ["Si", 0.6685, 0.3331, 0.0007], ["Si", 0.8352, 0.664, 0.9993], ["Si", 0.8402, 0.1696, 0.0006], ["C", 0.1682, 0.6678, 0.0144], ["C", 0.335, 0.0022, 0.0138], ["C", 0.1685, 0.1663, 0.0141], ["C", 0.3363, 0.5019, 0.0133], ["C", 0.5016, 0.8352, 0.0142], ["C", 0.5017, 0.3347, 0.0142], ["C", 0.6689, 0.6672, 0.0125], ["C", 0.8353, 0.0006, 0.0139], ["C", 0.6706, 0.168, 0.0136], ["C", 0.8342, 0.4991, 0.0143], ["C", 0.9995, 0.8341, 0.0129], ["C", 0.0044, 0.3352, 0.0147], ["Si", 0.167, 0.6668, 0.0558], ["Si", 0.3333, 0.0002, 0.0558], ["Si", 0.1667, 0.1661, 0.0558], ["Si", 0.3339, 0.5003, 0.0556], ["Si", 0.5001, 0.8337, 0.0558], ["Si", 0.5002, 0.3337, 0.0559], ["Si", 0.6671, 0.6665, 0.0553], ["Si", 0.8337, 0.9999, 0.0557], ["Si", 0.6677, 0.1669, 0.0558], ["Si", 0.8333, 0.4998, 0.0559], ["Si", 0.9993, 0.8333, 0.0553], ["Si", 0.0009, 0.3338, 0.0561], ["C", 0.1667, 0.5, 0.0697], ["C", 0.3333, 0.8333, 0.0697], ["C", 0.1667, 1.0, 0.0697], ["C", 0.3333, 0.3333, 0.0697], ["C", 0.5, 0.6667, 0.0697], ["C", 0.5, 0.1667, 0.0697], ["C", 0.6667, 0.5, 0.0697], ["C", 0.8333, 0.8333, 0.0697], ["C", 0.6667, 1.0, 0.0697], ["C", 0.8333, 0.3333, 0.0697], ["C", 0.0, 0.6667, 0.0697], ["C", 0.0, 0.1667, 0.0697], ["Si", 0.1667, 0.5, 0.1117], ["Si", 0.3333, 0.8333, 0.1117], ["Si", 0.1667, 1.0, 0.1117], ["Si", 0.3333, 0.3333, 0.1117], ["Si", 0.5, 0.6667, 0.1117], ["Si", 0.5, 0.1667, 0.1117], ["Si", 0.6667, 0.5, 0.1117], ["Si", 0.8333, 0.8333, 0.1117], ["Si", 0.6667, 1.0, 0.1117], ["Si", 0.8333, 0.3333, 0.1117], ["Si", 0.0, 0.6667, 0.1117], ["Si", 0.0, 0.1667, 0.1117], ["C", 0.1667, 0.6667, 0.1256], ["C", 0.3333, 0.0, 0.1256], ["C", 0.1667, 0.1667, 0.1256], ["C", 0.3333, 0.5, 0.1256], ["C", 0.5, 0.8333, 0.1256], ["C", 0.5, 0.3333, 0.1256], ["C", 0.6667, 0.6667, 0.1256], ["C", 0.8333, 0.0, 0.1256], ["C", 0.6667, 0.1667, 0.1256], ["C", 0.8333, 0.5, 0.1256], ["C", 0.0, 0.8333, 0.1256], ["C", 0.0, 0.3333, 0.1256], ["Si", 0.1667, 0.6667, 0.1675], ["Si", 0.3333, 0.0, 0.1675], ["Si", 0.1667, 0.1667, 0.1675], ["Si", 0.3333, 0.5, 0.1675], ["Si", 0.5, 0.8333, 0.1675], ["Si", 0.5, 0.3333, 0.1675], ["Si", 0.6667, 0.6667, 0.1675], ["Si", 0.8333, 0.0, 0.1675], ["Si", 0.6667, 0.1667, 0.1675], ["Si", 0.8333, 0.5, 0.1675], ["Si", 0.0, 0.8333, 0.1675], ["Si", 0.0, 0.3333, 0.1675], ["C", 1.0, 0.5, 0.1813], ["C", 0.1667, 0.8333, 0.1813], ["C", 0.0, 0.0, 0.1813], ["C", 0.1667, 0.3333, 0.1813], ["C", 0.3333, 0.6667, 0.1813], ["C", 0.3333, 0.1667, 0.1813], ["C", 0.5, 0.5, 0.1813], ["C", 0.6667, 0.8333, 0.1813], ["C", 0.5, 1.0, 0.1813], ["C", 0.6667, 0.3333, 0.1813], ["C", 0.8333, 0.6667, 0.1813], ["C", 0.8333, 0.1667, 0.1813], ["Si", 1.0, 0.5, 0.2233], ["Si", 0.1667, 0.8333, 0.2233], ["Si", 0.0, 0.0, 0.2233], ["Si", 0.1667, 0.3333, 0.2233], ["Si", 0.3333, 0.6667, 0.2233], ["Si", 0.3333, 0.1667, 0.2233], ["Si", 0.5, 0.5, 0.2233], ["Si", 0.6667, 0.8333, 0.2233], ["Si", 0.5, 1.0, 0.2233], ["Si", 0.6667, 0.3333, 0.2233], ["Si", 0.8333, 0.6667, 0.2233], ["Si", 0.8333, 0.1667, 0.2233], ["C", 0.1667, 0.6667, 0.2373], ["C", 0.3333, 0.0, 0.2373], ["C", 0.1667, 0.1667, 0.2373], ["C", 0.3333, 0.5, 0.2373], ["C", 0.5, 0.8333, 0.2373], ["C", 0.5, 0.3333, 0.2373], ["C", 0.6667, 0.6667, 0.2373], ["C", 0.8333, 0.0, 0.2373], ["C", 0.6667, 0.1667, 0.2373], ["C", 0.8333, 0.5, 0.2373], ["C", 0.0, 0.8333, 0.2373], ["C", 0.0, 0.3333, 0.2373], ["H", 0.1667, 0.6667, 0.261], ["H", 0.3333, 0.0, 0.261], ["H", 0.1667, 0.1667, 0.261], ["H", 0.3333, 0.5, 0.261], ["H", 0.5, 0.8333, 0.261], ["H", 0.5, 0.3333, 0.261], ["H", 0.6667, 0.6667, 0.261], ["H", 0.8333, 0.0, 0.261], ["H", 0.6667, 0.1667, 0.261], ["H", 0.8333, 0.5, 0.261], ["H", 0.0, 0.8333, 0.261], ["H", 0.0, 0.3333, 0.261], ["O", 0.8124, 0.1717, 0.6433], ["O", 0.6468, 0.4888, 0.6913], ["O", 0.9289, 0.7693, 0.799], ["Ga", 0.4964, 0.6679, 0.7303], ["O", 0.4196, 0.7377, 0.7588], ["O", 0.0123, 0.6711, 0.8516], ["Ti", 0.5046, 0.8385, 0.6704], ["Ga", 0.6127, 0.2995, 0.8812], ["O", 0.4772, 0.4976, 0.7434], ["Ga", 0.635, 0.489, 0.7598], ["Ti", 0.4978, 0.3453, 0.6701], ["O", 0.8352, 0.6431, 0.9623], ["Ga", 0.4155, 0.6972, 0.883], ["Ga", 0.5444, 0.1974, 0.7299], ["O", 0.3433, 0.6799, 0.9638], ["O", 0.6634, 0.8391, 0.739], ["O", 0.1992, 0.2885, 0.912], ["Ga", 0.2046, 0.3662, 0.8756], ["Ti", 0.0991, 0.5227, 0.7787], ["Ti", 0.1114, 0.1591, 0.8259], ["O", 0.3178, 0.8223, 0.6863], ["O", 0.0264, 0.2446, 0.8555], ["O", 0.5544, 0.8753, 0.8031], ["Ga", 0.036, 0.6667, 0.9468], ["O", 0.0778, 0.9953, 0.8407], ["Ga", 0.6603, 0.6093, 0.8782], ["O", 0.7913, 0.7663, 0.8597], ["O", 0.9662, 0.624, 0.6977], ["O", 0.6317, 0.8317, 0.6435], ["O", 0.8224, 0.3608, 0.8748], ["O", 0.9675, 0.9422, 0.7402], ["Ti", 0.0047, 0.1728, 0.9422], ["O", 0.5136, 0.1785, 0.6899], ["Ga", 0.0175, 0.3194, 0.7064], ["O", 0.6205, 0.1601, 0.9087], ["O", 0.8287, 0.6632, 0.644], ["O", 0.5063, 0.3274, 0.9178], ["O", 0.1681, 0.8297, 0.6441], ["O", 0.2255, 0.551, 0.8717], ["O", 0.2485, 0.1796, 0.7943], ["O", 0.0713, 0.653, 0.9089], ["O", 0.4902, 0.9955, 0.6442], ["O", 0.7911, 0.6498, 0.7451], ["O", 0.6569, 0.3258, 0.9638], ["O", 0.488, 0.5819, 0.8909], ["Ti", 0.9683, 0.7727, 0.7621], ["Ti", 0.3139, 0.3434, 0.7655], ["Ga", 0.8891, 0.4753, 0.7276], ["O", 0.8337, 0.3119, 0.6972], ["O", 0.2885, 0.3165, 0.8447], ["O", 0.8063, 0.8177, 0.6925], ["Ti", 0.4038, 0.6831, 0.7993], ["O", 0.8694, 0.1825, 0.9647], ["Ga", 0.1441, 0.1549, 0.6682], ["O", 0.3454, 0.1782, 0.9633], ["O", 0.0144, 0.5184, 0.6444], ["O", 0.9738, 0.1401, 0.7982], ["O", 0.9903, 0.3748, 0.7452], ["O", 0.3919, 0.0016, 0.8081], ["O", 0.3324, 0.3303, 0.6864], ["O", 0.4837, 0.4808, 0.6431], ["Ga", 0.1699, 0.0699, 0.7309], ["Ga", 0.1894, 0.6823, 0.8495], ["O", 0.1755, 0.3273, 0.6442], ["O", 0.3296, 0.6546, 0.6437], ["Ti", 0.46, 0.9973, 0.8892], ["O", 0.0033, 0.0239, 0.9625], ["O", 0.4922, 0.8496, 0.9092], ["O", 0.504, 0.4898, 0.9619], ["O", 0.7944, 0.089, 0.7469], ["Ga", 0.317, 0.4927, 0.6687], ["O", 0.6972, 0.1357, 0.7943], ["Ti", 0.849, 0.1924, 0.8749], ["O", 0.3436, 0.0153, 0.9123], ["Ti", 0.8787, 0.2147, 0.7796], ["O", 0.2208, 0.6617, 0.8093], ["O", 0.1765, 0.3236, 0.9644], ["O", 0.7597, 0.5523, 0.9051], ["Ti", 0.8384, 0.964, 0.7172], ["O", 0.1923, 0.0328, 0.6924], ["O", 0.7028, 0.0511, 0.8555], ["Ga", 0.3099, 0.9824, 0.6685], ["O", 0.6622, 0.8413, 0.9637], ["O", 0.503, 0.006, 0.9641], ["O", 0.4927, 0.0318, 0.7512], ["O", 0.4741, 0.5993, 0.8225], ["O", 0.6473, 0.3129, 0.6442], ["Ti", 0.6014, 0.9526, 0.7638], ["O", 0.2544, 0.4722, 0.7794], ["Ga", 0.4921, 0.1553, 0.9403], ["Ti", 0.3329, 0.0653, 0.7796], ["O", 0.3779, 0.8258, 0.8589], ["O", 0.1783, 0.9294, 0.7586], ["O", 0.9637, 0.3978, 0.8009], ["O", 0.1719, 0.2434, 0.7404], ["O", 0.6058, 0.4387, 0.8558], ["Ga", 0.1409, 0.6501, 0.6717], ["O", 0.7006, 0.3669, 0.7444], ["O", 0.4626, 0.6634, 0.6911], ["O", 0.6418, 0.0012, 0.6905], ["O", 0.1632, 0.8332, 0.9644], ["O", 0.0176, 0.6199, 0.7578], ["Ga", 0.3445, 0.331, 0.9394], ["O", 0.3854, 0.2018, 0.7457], ["O", 0.8978, 0.1348, 0.908], ["O", 0.0146, 0.013, 0.6436], ["O", 0.3366, 0.1576, 0.6441], ["O", 0.002, 0.5005, 0.9649], ["O", 0.5139, 0.3902, 0.791], ["Ga", 0.4723, 0.4253, 0.8287], ["Ti", 0.6959, 0.182, 0.6708], ["Ga", 0.5675, 0.0416, 0.8272], ["O", 0.5068, 0.1338, 0.8567], ["Ga", 0.6684, 0.4854, 0.9425], ["O", 0.989, 0.1414, 0.6959], ["Ti", 0.816, 0.6564, 0.6832], ["Ga", 0.5027, 0.8373, 0.9488], ["O", 0.1645, 0.4936, 0.692], ["Ga", 0.9467, 0.8006, 0.8393], ["Ga", 0.919, 0.5543, 0.8859]]}, "definitions": "The barrier for holes is the channel's valence edge less the insulator's, and that for electrons is the insulator's conduction edge less the channel's. By our own rule, the glass's valence edge passes over one filled level for every 20 anions, which in oxides usually puts it 0.2 to 0.7 eV under the highest, and with nitrogen can put it further. Its conduction edge passes over up to as many empty levels that are spread over fewer than ten atoms.", "run_times": ["r²SCAN and HSE06 on the channel's crystal (8 atoms): 8 s on 16 vCPUs (Intel Xeon).", "melt, quench and vibrations of the glass with PET-MAD, 6 runs (116 atoms): 2,229 to 3,043 s each on 4 vCPUs (AMD EPYC).", "r²SCAN relaxation of the glass in the DFT code, 6 runs (116 atoms): 221 to 448 s each on 16 vCPUs (AMD EPYC).", "levels of the glass in the DFT code, once with HSE06 and twice with dielectric-dependent PBE0, 6 runs (116 atoms): 527 to 951 s each on 16 vCPUs (AMD EPYC, Intel Xeon).", "melt and quench of the insulator on the channel with PET-MAD, 10 runs (288 atoms): 1,259 to 1,752 s each on 16 vCPUs (AMD EPYC).", "r²SCAN relaxation of the stack in the DFT code, 10 runs (384 atoms): 227 to 689 s each on 16 vCPUs (AMD EPYC, Intel Xeon)."]}